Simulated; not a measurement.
{"material": "amorphous Hf₈₄Mg₁₆ oxide", "nominal_atomic_percent": {"Hf": 29.58, "Mg": 5.63, "O": 64.79}, "how_its_cells_were_made": "The learned potential PET-MAD-S 1.6 cooled 6 melts of about 100 atoms (starting temperature 4300 to 4500 K) at 94 to 290 K/ps, with its pressure corrected to DFT's, to 45% of their starting temperature, and then to 300 K in a few ps. VASP, in r²SCAN+rVV10 without spin, then relaxed each glass's atoms and volume at 0 K. Springs kept the hot anions from pairing. So fast a quench leaves more disorder than a real glass has, and the composition may really crystallise or unmix.", "cell": "Number 3 of 6. One cell's values scatter about the glass's.", "atoms_in_the_cell": {"Hf": 29, "Mg": 6, "O": 64}, "structure": {"method": "A learned potential's quench, last relaxed in r²SCAN+rVV10 by our DFT code.", "cubic_cell_side_angstrom": 10.733, "positions_angstrom": {"Hf": [[3.11, 3.01, 4.36], [8.65, 7.38, 0.21], [3.06, 4.73, 0.71], [10.48, 3.2, 6.47], [5.82, 7.15, 1.31], [3.25, 6.72, 4.04], [9.59, 10.14, 5.71], [8.89, 6.96, 3.77], [5.02, 5.69, 8.99], [7.84, 4.22, 0.36], [7.76, 3.65, 3.58], [3.06, 8.13, 6.83], [0.79, 6.94, 1.47], [2.98, 9.25, 0.74], [0.1, 6.65, 6.6], [10.32, 9.13, 8.92], [7.27, 8.3, 8.12], [0.17, 3.77, 3.17], [8.54, 5.23, 8.06], [6.23, 1.48, 5.52], [2.39, 1.66, 1.31], [0.95, 10.27, 3.41], [5.6, 2.0, 1.55], [6.73, 10.15, 0.13], [5.63, 8.54, 4.8], [1.75, 0.62, 6.44], [7.6, 10.48, 3.17], [9.87, 1.41, 0.7], [5.72, 5.19, 5.83]], "Mg": [[1.57, 6.38, 9.34], [5.12, 10.52, 7.74], [0.04, 4.01, 9.86], [1.26, 1.04, 9.26], [3.84, 0.16, 3.91], [7.31, 2.32, 8.77]], "O": [[8.99, 2.72, 10.2], [4.13, 7.33, 8.26], [6.92, 6.25, 7.2], [5.05, 7.27, 3.12], [6.76, 7.03, 9.76], [4.06, 1.94, 2.9], [9.49, 3.18, 4.5], [6.87, 4.29, 9.29], [0.27, 5.04, 8.11], [3.11, 5.09, 9.48], [8.83, 3.23, 7.64], [8.36, 0.33, 1.34], [1.26, 3.67, 4.97], [3.31, 10.12, 7.12], [1.91, 6.77, 5.59], [1.55, 8.55, 2.44], [7.43, 5.6, 4.18], [6.06, 9.65, 9.09], [7.48, 8.49, 3.97], [5.84, 0.02, 1.87], [10.52, 10.71, 10.26], [6.65, 3.43, 5.32], [4.88, 5.62, 0.44], [10.6, 5.71, 3.22], [0.99, 2.42, 10.67], [8.85, 9.6, 7.48], [7.3, 8.58, 1.36], [9.27, 7.22, 8.06], [9.77, 7.85, 5.32], [9.63, 7.62, 2.0], [4.85, 8.77, 0.55], [7.93, 0.35, 5.17], [10.44, 1.2, 5.97], [1.26, 7.79, 7.92], [3.52, 8.82, 4.65], [2.77, 10.61, 2.26], [4.08, 4.79, 4.44], [0.76, 10.38, 7.93], [2.08, 3.46, 2.43], [4.19, 1.81, 5.56], [6.95, 1.79, 3.33], [2.61, 6.06, 2.29], [10.61, 7.68, 10.41], [9.67, 10.12, 3.56], [1.34, 2.26, 7.58], [9.54, 5.21, 6.13], [0.48, 1.3, 2.27], [0.92, 9.71, 5.35], [4.63, 6.93, 5.7], [4.85, 4.53, 7.38], [3.9, 2.85, 0.55], [9.15, 5.42, 10.09], [6.45, 1.49, 10.48], [5.65, 10.49, 4.39], [2.68, 0.22, 10.46], [8.41, 9.1, 9.86], [6.07, 8.99, 6.66], [2.29, 7.57, 0.08], [6.53, 3.74, 1.84], [1.03, 5.2, 0.37], [9.23, 3.47, 1.94], [6.31, 1.29, 7.43], [7.6, 6.01, 1.42], [2.06, 1.03, 4.44]]}}, "density": {"method": "The volume that VASP's r²SCAN+rVV10 gave after the learned potential's quench.", "known_error": "It was 4% from the measured density (root mean square) in 45 oxide glasses and dense films.", "g_per_cm3": 8.52}, "thermal_conductivity": {"method": "Calculated by the harmonic theory of Allen and Feldman, in r²SCAN+rVV10 without spin, by our plane-wave PAW DFT code. That relaxed the cell's atoms again at its volume, to 0.003 eV/Å, and found its force constants by perturbation theory, at 500 eV and Γ. They were interpolated to 4×4×4 wavevectors, with the long-ranged forces of the Born charges. A mode's diffusivity sums its couplings to the others by the heat flux, and we gave that sum's delta function a Gaussian's standard deviation of 1.2 meV, which is four spacings of the lower half of the modes. The modes have Bose–Einstein statistics, and the structure is frozen at every temperature. Anharmonicity, the long free paths of sound waves, any electrons' heat and a film's interfaces are left out.", "known_error": "It usually reads low, and it failed its check on films. For about 55 bulk oxide glasses at room temperature, it gave a median 0.8 of the measured value, and 0.65 to 1.1 for eight in ten. About a quarter of those were measured as diffusivities, which we multiplied by our own heat capacities. For 19 oxide and nitride films the median was 0.8 too, but that range was 0.5 to 1.6, and it predicted the changes between one laboratory's films no better than assuming none. In–Zn and In–Ga–Zn oxides read 0.45 to 0.75, and no oxide of Hf or Zr could be checked. Other temperatures are nearly unchecked, and the cold values can be much lower still, as Si₃N₄'s was at 100 K.", "at_300_k_w_per_m_k": 0.804, "along_x_y_and_z_at_300_k_w_per_m_k": [0.825, 0.774, 0.813], "by_temperature_w_per_m_k": {"100 K": 0.39, "150 K": 0.542, "200 K": 0.658, "250 K": 0.743, "300 K": 0.804, "400 K": 0.88, "500 K": 0.923, "600 K": 0.948}}, "dielectric_response": {"method": "Perturbation theory in r²SCAN+rVV10 by our DFT code, on a shifted 2×2×2 mesh, with the ions' part from the harmonic modes at Γ. One soft mode can dominate that part in a cell.", "known_error": "These weren't themselves checked against measurements. In 356 oxide cells both constants were a median 2% above those of a method in VASP, whose static constant erred by about 25% against measured oxides. That one was 1.6 to 1.8 times too high for five of nine films with much La or Zr, and only 0.4 to 0.6 of the four highest measured constants, those of Nb₂O₅, SrTa₂O₆, LaLuO₃ and a bismuth borate.", "electronic_dielectric_constant": 4.08, "static_dielectric_constant": 18.1, "mean_born_charges_e": {"Hf": 4.82, "Mg": 2.18, "O": -2.39}}, "notes_on_the_results": {"remarks": ["1 of the 6 melts showed Bragg peaks at first, and ended amorphous only when cooled again, faster."]}, "run_times": ["r²SCAN+rVV10 relaxation, perturbation theory with a field and Allen–Feldman sums in our DFT code (99 atoms): 828 s on 16 vCPUs (AMD EPYC)."]}